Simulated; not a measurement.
{"formula": "PdS2O7", "space_group": "P2_1/c", "property": "Bader charges", "method": {"name": "r²SCAN, with Bader's analysis of the density", "program": "our DFT code", "known_error": "In our tests on over 100 crystals, our DFT code's and VASP's mean charges of an element differed by 0.01 e in the median, and by about 0.3 e at most, in perchlorates, where our DFT code's match a calculation with all the electrons."}, "notes": ["Sites are numbered by element in the order of the structure's list, and are given only where an element's atoms differ by 0.05 e or more.", "A Bader charge is not an oxidation state: in a salt it's usually smaller, and in an alloy it also counts how the atoms share the space.", "Our own script averages the atoms' charges, and gives any maximum of the density on a bond between two like atoms of a non-metal or metalloid to those atoms.", "The remaining notes are on the crystal's structure and ground state.", "r²SCAN can choose the wrong magnetic order, or give one to a crystal that really has none."], "caution": "The crystal's structure or ground state is in some doubt; see the notes after the results.", "values": {"mean_charges_e": {"Pd": 1.32, "S": 4.0, "O": -1.33}, "charges_of_unlike_sites_e": {"O1": -1.33, "O2": -1.33, "O3": -1.35, "O4": -1.33, "O5": -1.27, "O6": -1.34, "O7": -1.36}, "mean_basin_volumes_Å3": {"Pd": 14.7, "S": 3.7, "O": 15.3}}, "structure": {"cell": {"a": 5.075, "b": 12.904, "c": 9.429, "beta": 121.2}, "sites": [["Pd", "4e", 0.1268, 0.1505, 0.3309], ["S", "4e", 0.2795, 0.6885, 0.5836], ["S", "4e", 0.3704, 0.0226, 0.6953], ["O", "4e", 0.0061, 0.1818, 0.0747], ["O", "4e", 0.1948, 0.5167, 0.2664], ["O", "4e", 0.22, 0.1091, 0.5829], ["O", "4e", 0.2516, 0.7484, 0.7057], ["O", "4e", 0.3167, 0.5676, 0.6465], ["O", "4e", 0.4461, 0.2112, 0.922], ["O", "4e", 0.4808, 0.5566, 0.1303]], "relaxed_in": "r²SCAN", "starting_structure": "a calculated one from the Materials Project"}, "ground_state": {"method": "r²SCAN", "program": "our DFT code", "energy_above_hull_meV_per_atom": 0, "magnetic_order": "antiferromagnetic"}, "notes_on_the_results": {"notes": ["The basins leave out 2% of the cell, where the density is under 0.001 electrons per bohr³.", "The remaining notes are on the crystal's structure and ground state.", "Without a U, the gap in r²SCAN of a compound with moments on an open d shell can be several times too narrow."]}, "run_times": {"this_property": ["Our DFT code, r²SCAN single point with Bader charges (40 atoms, 80 k-points, spin-polarised): 1.9 min on 16 vCPUs (AMD EPYC)."]}}